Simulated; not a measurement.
{"formula": "V3Mo2Pd", "space_group": "P4/mmm", "property": "orbital make-up of the electronic states", "method": {"name": "r²SCAN, with Löwdin's projections of the states", "program": "our DFT code", "known_error": "In our tests on 61 crystals, our DFT code and VASP agreed within 0.05 eV on a centre and 1 point on a share nine times in ten, but another choice of orbitals often changes a share by 10 to 60% of itself, and typically moves a centre by 0.1 eV, or by 0.3 for an early metal's d and 0.7 for a metal's p."}, "notes": ["Our DFT code projects the states on free atoms' orbitals, made orthogonal by Löwdin's method, and our own script averages over energy, so counts and shares are approximate.", "A shell's centre is the mean energy of the middle 80% of its filled states, over all its element's atoms, and its marks are the means around their 10% and 90% points. Its count includes its share of the bonds, so a formally empty shell has one too.", "Energies are from the Fermi level, and states are counted down to −12 eV, or −17 for V 3d and Mo 4d. A shell may have gaps between its marks, so its centre is a mean and needn't be a level. Weight in a distant band can pull a mark far out, and the centre too.", "Densities of states are of both spins, and are converged to about 5%, except beside narrow peaks and in dips. Those at the Fermi level are averaged over about 0.1 eV, so beside a steep edge they take in its tail.", "The rest of the states lies in shells that aren't named, such as most elements' outer s, or in no orbital, as between the atoms. Most metals' empty p shells aren't projected on, so their neighbours' counts and shares take in part of that weight.", "The remaining notes are on the crystal's structure and ground state.", "r²SCAN can give a metal moments that are too large, or that the real one lacks, and can choose the wrong order."], "structure": {"cell": {"a": 3.078, "c": 9.129}, "sites": [["V", "1a", 0, 0, 0], ["V", "2g", 0, 0, 0.3229], ["Mo", "2h", 0.5, 0.5, 0.1683], ["Pd", "1d", 0.5, 0.5, 0.5]], "relaxed_in": "r²SCAN", "starting_structure": "a calculated one from the Alexandria database"}, "values": {"filled_shells": {"V 3d": {"electrons_per_atom": 3.8, "centre_eV": -1.81, "lower_mark_eV": -4.0, "upper_mark_eV": -0.3}, "Mo 4d": {"electrons_per_atom": 5.4, "centre_eV": -2.29, "lower_mark_eV": -4.0, "upper_mark_eV": -0.7}, "Pd 4d": {"electrons_per_atom": 9.2, "centre_eV": -3.87, "lower_mark_eV": -5.0, "upper_mark_eV": -1.9}}, "states_at_the_fermi_level_per_eV_per_atom": 0.73, "mean_states_per_eV_per_atom_in_ranges_from_the_fermi_level": {"−1.5 to 0 eV": 1.13, "−0.3 to 0 eV": 1.04, "0 to 0.3 eV": 0.65, "0 to 1.5 eV": 0.94}, "shares_at_the_fermi_level_percent": {"V 3d": 60, "Mo 4d": 17, "Pd 4d": 8, "the rest": 15}, "states_at_the_fermi_level_per_eV_per_atom_of_its_element": {"V 3d": 0.88, "Mo 4d": 0.37, "Pd 4d": 0.34}}, "ground_state": {"method": "r²SCAN", "program": "our DFT code", "energy_above_hull_meV_per_atom": 50, "magnetic_order": "antiferromagnetic"}, "notes_on_the_results": {"notes": ["Within 1.5 eV of the Fermi level the density of states, per eV and atom and averaged over about 0.1 eV, is highest (1.39) at −1.15 eV. Within 1.5 eV of the Fermi level it is lowest (0.55) at +0.30 eV."]}, "run_times": {"this_property": ["Our DFT code, r²SCAN single point with density of states (12 atoms, 432 k-points, 1,764-point k-mesh for the density of states, spin-polarised): 58 s on 16 vCPUs (AMD EPYC)."]}}